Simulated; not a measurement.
{"formula": "RbPSe6", "space_group": "Pca2_1", "property": "the gap, split-off energies, and Rashba and valley splittings of an insulator", "method": {"name": "a study of the band edges with spin–orbit coupling, starting from the crystal as relaxed in r²SCAN+rVV10", "program": "dft", "settings": {"functional": "r2SCAN"}, "run_in": "r²SCAN with spin–orbit coupling", "as_run": ["The DFT code calculated the crystal again in r²SCAN with spin–orbit coupling, self-consistently and with no atom moved."], "in_general": "The DFT code finds the band edges self-consistently with spin–orbit coupling, on the ground state's structure. A Rashba or other linear coefficient is half the slope at which the spins' branches part, from where time reversal joins them. In r²SCAN, split-off energies lie typically 5% under the measurements in Carrier and Wei (arXiv:cond-mat/0403409). One giant Rashba splitting matches Sakano's photoemission (arXiv:1205.3005). The gaps are too narrow. The DFT code gives the levels and spins. Our own scripts take their differences and slopes, and take the crystal field out of a split-off energy by Hopfield's model."}, "notes": ["The DFT code calculated the crystal again in r²SCAN with spin–orbit coupling, self-consistently and with no atom moved."], "values": {"band_gap_with_spin–orbit_coupling_in_r²SCAN_in_eV": 2.07, "split-off_energy_of_the_valence_edge_in_r²SCAN_in_eV": null, "spin_splitting_at_the_valence_edge_in_r²SCAN_in_meV": 18, "linear_coefficient_of_the_valence_edge's_spin_splitting_in_r²SCAN_in_eV_Å": null, "share_of_Rashba's_pattern_in_the_valence_edge's_spins_in_r²SCAN_in_%": null, "share_of_the_valence_edge's_spins_on_one_axis_in_r²SCAN_in_%": null, "overall_share_of_the_valence_edge's_spins_on_one_axis_in_r²SCAN_in_%": null, "split-off_energy_of_the_conduction_edge_in_r²SCAN_in_eV": null, "spin_splitting_at_the_conduction_edge_in_r²SCAN_in_meV": 16, "linear_coefficient_of_the_conduction_edge's_spin_splitting_in_r²SCAN_in_eV_Å": null, "share_of_Rashba's_pattern_in_the_conduction_edge's_spins_in_r²SCAN_in_%": null, "share_of_the_conduction_edge's_spins_on_one_axis_in_r²SCAN_in_%": null, "overall_share_of_the_conduction_edge's_spins_on_one_axis_in_r²SCAN_in_%": null, "valley_splitting_of_the_valence_edge_in_r²SCAN_in_meV": 0}, "structure": {"cell": {"a": 11.792, "b": 6.852, "c": 11.414}, "sites": [["Rb", "4a", 0.1317, 0.185, 0], ["P", "4a", 0.1659, 0.7714, 0.3091], ["Se", "4a", 0.0833, 0.6735, 0.1348], ["Se", "4a", 0.1051, 0.2559, 0.6889], ["Se", "4a", 0.1246, 0.0749, 0.3384], ["Se", "4a", 0.1297, 0.9327, 0.6098], ["Se", "4a", 0.1354, 0.5629, 0.4477], ["Se", "4a", 0.1456, 0.7352, 0.7798]], "relaxed_in": "r²SCAN+rVV10", "starting_structure": "a measured one from the Crystallography Open Database"}, "notes_on_the_results": {"notes": ["Band gap with the coupling: 2.07 eV, indirect, from a point near k = (0.5, 0.08, 0.33) to a point near k = (0.42, 0.12, 0), against 2.12 eV without it. At the conduction edge's k-point the direct gap is only 33 meV wider. Here k is in the reciprocal axes of the conventional cell.", "Without the coupling, neither edge is a threefold level that lies clear of the other bands, so no split-off energy is given.", "Spins at the valence edge: the band's two branches lie 18 meV apart. The edge lies 0.119 Å⁻¹ from the zone-boundary point k = (0.5, 0, 0.5), where time reversal makes them meet, and 28 meV higher than the band there. That is more than the splitting, so the edge has been moved by something else, and no linear coefficient describes it. Close to that point the band's branches part by 2αk, with α of 0.14 eV Å along [0 0 1] and next to nothing across it, which doesn't count as the edge's.", "Spins at the conduction edge: the band's two branches lie 16 meV apart. The edge lies 0.123 Å⁻¹ from the zone-boundary point k = (0.5, 0, 0), where time reversal makes them meet, and 15 meV lower than the band there. Near that point they part by 2αk, with α of 0.05 eV Å along [1 0 0] and next to nothing across it. But the edge lies in a direction in which they part far less, so it has been moved by something else, and no linear coefficient describes it."]}, "run_times": {"this_calculation": ["r²SCAN single point (32 atoms, 12 k-points): 24 s on 4 vCPUs (AMD EPYC).", "r²SCAN single point (32 atoms, 54 k-points): 36 s on 16 vCPUs (Intel Xeon).", "r²SCAN single point with band energies, 6 runs (32 atoms, 12 k-points): from 19 s (bands at 13 k-points) to 1.7 min (bands at 46 k-points) on 16 vCPUs, summing to 4.0 min.", "r²SCAN+SOC single point with band energies (32 atoms, 12 k-points, with a search for the band edges over many further k-points): 8.0 min on 16 vCPUs (AMD EPYC).", "Together these used 3.4 vCPU-hours."]}}